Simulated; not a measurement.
{"property": "hyperfine couplings of a paramagnetic defect, as ESR and ENDOR would see them", "host": "bixbyite Y₂O₃", "formula": "Y2O3", "defect": "a vacancy of Y", "symbol": "v_Y", "charge": 1, "spin_S": "1", "lies_on": "site 2 of Y's 2 kinds (6 O at a mean 2.28 Å in the crystal)", "method": "Every coupling is calculated by DFT, and not measured, in the plane-wave PAW program VASP 6.6.1 (a patched build), with the tensors as in Szász, Hornos, Marsman and Gali (Phys. Rev. B 88, 075202). Each is under its method's name: the screened hybrid HSE06; DD-PBE0, an unscreened hybrid with a share of 1/ε∞ = 0.267 of exact exchange (with ε∞ from r²SCAN in our DFT code); the meta-GGA r²SCAN; or the GGA PBEsol. With less exact exchange a trapped carrier tends to spread further. The cell has 160 sites, on r²SCAN's lattice from our DFT code, with the Γ point alone, a cutoff of 400 eV and the PAW files O and Y_sv. The starting structure and the spin came from an earlier search over sites, shapes and spins, in r²SCAN and HSE06 in our DFT code. HSE06 relaxed it at that spin, aiming at forces under 0.05 eV/Å. Each method was then made self-consistent at that one structure and spin, from HSE06's orbitals. The contact term includes VASP's perturbative term for the core's polarisation at O, which VASP finds with a GGA's potential in every method. It leaves out the frozen core's polarisation at Y. No zero-field splitting is given, since this method can't give one for spins on heavier atoms or on separate anions. The calculation is scalar-relativistic, with no spin–orbit coupling, and so has no g shift and no orbital term. It has no vibrations either. Nuclear spins, moments and abundances are from EasySpin's table, after Stone (IAEA INDC(NDS)-0658 and 0650).", "lab_check": "For nuclei other than transition-metal guests' own, the method passed its check against 73 measured couplings of 45 centres: HSE06's median error in a coupling's size was 7%, with 65 within 30%. DD-PBE0's was 7%, r²SCAN's 10% and PBEsol's 19%. HSE06's median error in 16 measured quadrupole couplings' sizes was 8%, and 58 of 71 centres had the point group of their source's model. Signs weren't checked, and many of the measured values were read from abstracts or from others' tables. Another 8 measured centres have no finished calculation.", "known_error": "In tests in HSE06 on a few centres, the largest coupling of the atom with the most spin changed by up to 7% in a cell twice as large (5 centres, in SiC, AlN, Si₃N₄ and HfO₂), by up to 3% with a higher cutoff and finer grids (9 centres), and by under 1% when relaxed further (10). In the first two of those tests, weaker couplings changed by up to 11% and 6%. All of those were at the Γ point. For five more centres in smaller cells of InGaZnO₄, In₂O₃ and ZnO, three of them at a mean-value point, the higher cutoff and finer grids changed none by over 4%. In narrower gaps the spin reaches further, and the errors are larger: for Se⁺ in Si, in PBEsol, 512 sites on a mesh changed the nearest Si's coupling by about 20%, and a weaker one by over a factor of two. Each PAW file was tested on a few small radicals or free ions, against all-electron X2C in PySCF in the same functional, with the coupling's operator by our own code. Each isotope below has VASP's error in a for the worst test with s-like spin, and for the worst with pure p or d spin, whose a comes from polarisation alone, where there was such a test. Those errors are percentages of the all-electron HSE06 value, and a positive one lies on the side away from zero. With p or d spin, much of r²SCAN's and PBEsol's difference from HSE06 in a is this error in the core's treatment, so b and the atoms' spins compare the functionals more fairly. The field gradients weren't tested in that way. Quadrupole couplings of B, Zn, Ga, Ge and In may be somewhat off. Searching 61 defects again, with three times the random moves, found a lower state at 7 of their 183 stable charges (4%).", "definitions": "Couplings are for H = S·A·I, with the state's whole spin S, and include the sign of the isotope's magnetic moment. The isotropic part a is the contact term. The axial part b is half of the dipolar principal value of largest size, so an axial tensor has a + 2b along its axis and a − b across it. At g = 2, 28.0 MHz splits a line by 1 mT. Vzz is the electric field gradient's principal value of largest size, and η is |Vxx − Vyy|/|Vzz|. In the methods other than HSE06, b and Vzz are from the principal values whose axes lie nearest to HSE06's. An atom's spin is the net spin, in electrons, of all the space that is nearer to it than to any other atom, so a vacancy's is shared among its neighbours. The parts by angular momentum are those within its PAW sphere, which misses much of a diffuse orbital and can take in some of a neighbour's. Places are in Å from the defect's middle. They and the axes are in the Cartesian frame of the primitive cell below. A small v is a vacancy.", "notes": ["The search left doubts about this state, such as whether the rearranged host holds its carrier as much as the defect does, or whether it's the lowest."], "structure_in_HSE06": {"in_words": "A 6-fold site of Y is empty. Of the host's other atoms, these have drawn together: O–O from 3.12 to 1.32 Å. Of the host's other atoms, these have drawn apart: Y–O from 2.33 to 3.38 Å and O–Y from 2.33 to 3.37 Å.", "atoms_as_element_x_y_z_spin": ["O 1.89 0.42 -0.51 0.48", "O 1.90 -0.45 0.49 0.48", "O -1.32 1.62 -1.40 0.05", "O -1.31 -1.67 1.38 0.02", "O -0.95 -1.46 -1.89 0.90", "O -1.00 1.54 1.88 0.00"]}, "spin_on_all_atoms_by_element": {"HSE06": {"O": 2.02, "Y": -0.02}, "DD-PBE0": {"O": 2.02, "Y": -0.02}, "r²SCAN": {"O": 2.03, "Y": -0.03}, "PBEsol": {"O": 2.02, "Y": -0.02}}, "isotopes": {"¹⁷O": {"I": "5/2", "γ/2π_MHz/T": -5.774, "Q_barn": -0.0256, "natural_abundance_percent": 0.038, "tests_on_radicals": {"with s-like spin": {"all_electron_a_in_HSE06_MHz": -275, "VASP's_error_percent": {"HSE06": 3, "r²SCAN": 15, "PBEsol": 6}}, "with pure p spin": {"all_electron_a_in_HSE06_MHz": -58.8, "VASP's_error_percent": {"HSE06": 5, "r²SCAN": 69, "PBEsol": 19}}, "VASP's_error_in_b_in_HSE06_percent": 2}}, "⁸⁹Y": {"I": "1/2", "γ/2π_MHz/T": -2.095, "natural_abundance_percent": 100.0, "tests_on_radicals": {"with pure d spin": "none", "with s-like spin": {"all_electron_a_in_HSE06_MHz": -782, "VASP's_error_percent": {"HSE06": 3, "r²SCAN": 4, "PBEsol": 3}}, "VASP's_error_in_b_in_HSE06_percent": 8}}}, "about_the_shells": "No symmetry was imposed on the runs. The approximate point group has those of the crystal's operations that keep the nearby atoms within 0.07 Å (0.2 Å in a flexible network, if its bonds match), and the main spins and their couplings within 15%, in HSE06 or on a mesh if one was run. Spins and tensors are averaged over it, since the supercell and its k-point often have less symmetry than the defect. Where they split like nuclei by more than that, the group found is too low. A shell is the nuclei of one element that lie about as far from the defect's middle and whose principal values match within about 5% of the largest, by symmetry or by chance. Its values are their mean, and its place, neighbours and axis are those of one of them. Only the defect's own atoms, those with the most spin and the most strongly coupled are given, and none that lies nearly as close to the defect's image in the next cell. The values are for one frozen structure, whose spin can be gathered on fewer atoms than ESR finds. A real centre that hops or tunnels between like distortions shows their average, and one on another of the host's sites may differ.", "approximate_point_group": "C1", "shells": [{"nucleus": "¹⁷O", "count": 1, "role": "the one with the most spin in HSE06", "place_Å": "-0.95 -1.46 -1.89", "neighbours": "3 Y at 2.28 to 2.40 Å", "spin_on_each_atom": {"HSE06": 0.9, "DD-PBE0": 0.911, "r²SCAN": 0.781, "PBEsol": 0.596}, "spin_in_its_sphere_in_HSE06": {"s": 0.012, "p": 0.69}, "isotropic_a_MHz": {"HSE06": -20.7, "DD-PBE0": -21.3, "r²SCAN": -42.4, "PBEsol": -10.3}, "core's_part_of_a_in_HSE06_MHz": 53.6, "axial_b_MHz": {"HSE06": -63.6, "DD-PBE0": -64.3, "r²SCAN": -56.1, "PBEsol": -41.5}, "principal_values_in_HSE06_MHz": [-148, 43.2, 42.5], "axis_of_b_in_HSE06": "0.58 0.64 0.50", "quadrupole_coupling_eQVzz/h_MHz": {"HSE06": -16.4, "DD-PBE0": -16.6, "r²SCAN": -14.3, "PBEsol": -10.4}, "η_in_HSE06": 0.01}, {"nucleus": "¹⁷O", "count": 2, "place_Å": "1.90 -0.45 0.49", "from_the_nearest_atom_with_the_most_spin_Å": 3.84, "neighbours": "1 O at 1.32 Å and 2 Y at 2.58 to 2.62 Å", "spin_on_each_atom": {"HSE06": 0.481, "DD-PBE0": 0.482, "r²SCAN": 0.468, "PBEsol": 0.461}, "spin_in_its_sphere_in_HSE06": {"s": 0.009, "p": 0.397}, "isotropic_a_MHz": {"HSE06": -23.3, "DD-PBE0": -24.0, "r²SCAN": -34.4, "PBEsol": -11.0}, "core's_part_of_a_in_HSE06_MHz": 34.7, "axial_b_MHz": {"HSE06": -42.1, "DD-PBE0": -42.4, "r²SCAN": -41.0, "PBEsol": -37.4}, "principal_values_in_HSE06_MHz": [-108, 19.7, 17.9], "axis_of_b_in_HSE06": "1.00 0.00 -0.02", "quadrupole_coupling_eQVzz/h_MHz": {"HSE06": 15.0, "DD-PBE0": 15.0, "r²SCAN": 14.7, "PBEsol": 13.6}, "η_in_HSE06": 0.93}, {"nucleus": "¹⁷O", "count": 1, "place_Å": "-1.32 1.62 -1.40", "from_the_nearest_atom_with_the_most_spin_Å": 3.14, "neighbours": "3 Y at 2.15 to 2.23 Å", "spin_on_each_atom": {"HSE06": 0.048, "DD-PBE0": 0.042, "r²SCAN": 0.099, "PBEsol": 0.14}, "spin_in_its_sphere_in_HSE06": {"s": 0.001, "p": 0.044}, "isotropic_a_MHz": {"HSE06": -3.26, "DD-PBE0": -3.12, "r²SCAN": -6.99, "PBEsol": -3.43}, "core's_part_of_a_in_HSE06_MHz": 3.57, "axial_b_MHz": {"HSE06": -4.08, "DD-PBE0": -3.64, "r²SCAN": -7.76, "PBEsol": -10.1}, "principal_values_in_HSE06_MHz": [-11.4, 1.03, 0.61], "axis_of_b_in_HSE06": "-0.52 0.82 -0.23", "quadrupole_coupling_eQVzz/h_MHz": {"HSE06": 1.02, "DD-PBE0": 0.99, "r²SCAN": 1.49, "PBEsol": 1.59}, "η_in_HSE06": 0.93}, {"nucleus": "¹⁷O", "count": 1, "place_Å": "-1.31 -1.67 1.38", "from_the_nearest_atom_with_the_most_spin_Å": 3.29, "neighbours": "3 Y at 2.15 to 2.26 Å", "spin_on_each_atom": {"HSE06": 0.019, "DD-PBE0": 0.017, "r²SCAN": 0.047, "PBEsol": 0.084}, "spin_in_its_sphere_in_HSE06": {"p": 0.018}, "isotropic_a_MHz": {"HSE06": -1.35, "DD-PBE0": -1.28, "r²SCAN": -3.19, "PBEsol": -1.93}, "core's_part_of_a_in_HSE06_MHz": 1.46, "axial_b_MHz": {"HSE06": -1.71, "DD-PBE0": -1.53, "r²SCAN": -3.69, "PBEsol": -5.99}, "principal_values_in_HSE06_MHz": [-4.76, 0.5, 0.22], "axis_of_b_in_HSE06": "-0.57 -0.45 0.69", "quadrupole_coupling_eQVzz/h_MHz": {"HSE06": -0.83, "DD-PBE0": -0.84, "r²SCAN": -0.97, "PBEsol": -1.27}, "η_in_HSE06": 0.83}, {"nucleus": "¹⁷O", "count": 2, "place_Å": "4.40 -1.38 1.58", "from_the_nearest_atom_with_the_most_spin_Å": 6.38, "neighbours": "4 Y at 2.29 to 2.31 Å", "spin_on_each_atom": {"HSE06": 0.016, "DD-PBE0": 0.015, "r²SCAN": 0.023, "PBEsol": 0.03}, "spin_in_its_sphere_in_HSE06": {"p": 0.014}, "isotropic_a_MHz": {"HSE06": -1.53, "DD-PBE0": -1.52, "r²SCAN": -2.32, "PBEsol": -1.33}, "core's_part_of_a_in_HSE06_MHz": 1.18, "axial_b_MHz": {"HSE06": -1.51, "DD-PBE0": -1.46, "r²SCAN": -2.07, "PBEsol": -2.45}, "principal_values_in_HSE06_MHz": [-4.55, -0.02, -0.01], "axis_of_b_in_HSE06": "0.82 -0.34 0.45", "quadrupole_coupling_eQVzz/h_MHz": {"HSE06": 0.94, "DD-PBE0": 0.94, "r²SCAN": 1.07, "PBEsol": 1.07}, "η_in_HSE06": 0.78}, {"nucleus": "⁸⁹Y", "count": 1, "place_Å": "-2.40 0.13 -2.63", "from_the_nearest_atom_with_the_most_spin_Å": 2.28, "neighbours": "6 O at 2.21 to 2.33 Å", "spin_on_each_atom": {"HSE06": -0.009, "DD-PBE0": -0.009, "r²SCAN": -0.012, "PBEsol": -0.01}, "spin_in_its_sphere_in_HSE06": {"s": -0.001, "p": -0.006, "d": -0.011, "f": 0.001}, "isotropic_a_MHz": {"HSE06": 3.3, "DD-PBE0": 3.32, "r²SCAN": 3.44, "PBEsol": 2.72}, "axial_b_MHz": {"HSE06": 0.13, "DD-PBE0": 0.14, "r²SCAN": 0.13, "PBEsol": 0.07}, "principal_values_in_HSE06_MHz": [3.56, 3.21, 3.13], "axis_of_b_in_HSE06": "0.80 -0.28 0.53"}, {"nucleus": "⁸⁹Y", "count": 1, "place_Å": "0.42 -3.09 -2.71", "from_the_nearest_atom_with_the_most_spin_Å": 2.28, "neighbours": "6 O at 2.23 to 2.32 Å", "spin_on_each_atom": {"HSE06": -0.003, "DD-PBE0": -0.002, "r²SCAN": -0.004, "PBEsol": -0.003}, "spin_in_its_sphere_in_HSE06": {"s": -0.001, "p": -0.001, "d": -0.004, "f": 0.001}, "isotropic_a_MHz": {"HSE06": 2.59, "DD-PBE0": 2.56, "r²SCAN": 2.78, "PBEsol": 2.31}, "axial_b_MHz": {"HSE06": -0.44, "DD-PBE0": -0.44, "r²SCAN": -0.45, "PBEsol": -0.38}, "principal_values_in_HSE06_MHz": [3.1, 2.95, 1.71], "axis_of_b_in_HSE06": "0.84 -0.49 0.25"}, {"nucleus": "⁸⁹Y", "count": 1, "place_Å": "-2.31 -2.63 -0.29", "from_the_nearest_atom_with_the_most_spin_Å": 2.4, "neighbours": "6 O at 2.17 to 2.40 Å", "spin_on_each_atom": {"HSE06": -0.004, "DD-PBE0": -0.004, "r²SCAN": -0.006, "PBEsol": -0.006}, "spin_in_its_sphere_in_HSE06": {"s": -0.001, "p": -0.001, "d": -0.006, "f": 0.001}, "isotropic_a_MHz": {"HSE06": 1.83, "DD-PBE0": 1.81, "r²SCAN": 2.0, "PBEsol": 1.75}, "axial_b_MHz": {"HSE06": -0.3, "DD-PBE0": -0.29, "r²SCAN": -0.32, "PBEsol": -0.28}, "principal_values_in_HSE06_MHz": [2.2, 2.05, 1.24], "axis_of_b_in_HSE06": "-0.22 -0.24 0.94"}], "agreement_between_methods": {"about": "Each is against HSE06. The overlap is 1 − Σ|s − s′|/Σ(|s| + |s′|) over all atoms, and is 1 where their spins are the same. The counts and the mean are over the shells above that have a principal value of 5 MHz or more in HSE06, and the mean is of the changes' sizes, in the principal value whose axis lies nearest to that of HSE06's largest. DD-PBE0 has nearly HSE06's share of exact exchange in this host, so their agreement is little test.", "DD-PBE0": {"overlap_of_the_atoms'_spins": 0.99, "shells_with_the_same_sign_of_a": "3 of 3", "same_strongest_shell": true, "mean_change_in_the_largest_principal_value_percent": 4}, "r²SCAN": {"overlap_of_the_atoms'_spins": 0.92, "shells_with_the_same_sign_of_a": "3 of 3", "same_strongest_shell": true, "mean_change_in_the_largest_principal_value_percent": 37}, "PBEsol": {"overlap_of_the_atoms'_spins": 0.83, "shells_with_the_same_sign_of_a": "3 of 3", "same_strongest_shell": true, "mean_change_in_the_largest_principal_value_percent": 55}}, "host_crystal": {"space_group": "Ia-3", "primitive_cell_Å": ["5.3045 5.3045 5.3045", "5.3045 -5.3045 -5.3045", "-5.3045 5.3045 -5.3045"], "supercell_matrix": [[-1, 1, 0], [0, -1, 1], [1, 2, 1]], "nearest_image_Å": 15}, "run_times": ["a rough start in PBEsol or PBEsol+U, an HSE06 relaxation, and the couplings in HSE06 and then in the three other methods, in VASP (159 atoms): 9,516 s on 32 vCPUs (AMD EPYC)."]}